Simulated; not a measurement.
{"material": "amorphous SiO₂/largely crystalline HfO₂ with an oxide layer of 75% Rb and 25% Nb", "family": "dipole layers between amorphous silica and largely crystalline hafnia", "design": {"dopant": "Nb", "codopant": "Rb", "share": 75}, "added_cations_1e14_per_cm2": {"Nb": 1.81, "Rb": 5.44}, "method": "Learned potentials made this structure. NEP89 quenched the two films, and PET-MAD relaxed them, and then, with every mass set to 25 u, melted the middle of the stack at 5000 K, held it at 3200 K for 4.5 ps, cooled it to 1400 K in 9 ps and then to 100 K, and relaxed it. r²SCAN at 500 eV (PAW, Γ point, dipole correction) then relaxed it for up to 12 steps, towards 0.12 eV/Å. Atoms tagged 0 stayed where the potentials put them, and those tagged 2 moved as one body. The undoped stacks' and crystalline oxides' values were calculated beforehand in the DFT code, with the same PAW files. A threshold shift is the vacuum step of a blank, which is the same stack with a layer of HfO₂, less this stack's.", "check_against_measurements": "This method missed its check: for six elements, differences between mean shifts were 0.32 V off, where 0.25 was allowed and predicting no change gives 0.44. That supports a large change's direction, and not its size. The other quantities are unchecked. No measured shift was compared for Nb. No measured shift was compared for Rb.", "limits": "There is no silicon channel, gate metal or fixed charge, and the layer was put at the interface by hand. The potentials have no explicit long-range electrostatics. PET-MAD's energies favour large dipoles more than r²SCAN's do, so it probably exaggerates differences between layers. The slab's free faces can set its gap. The melt's height is fixed by an assumed volume for each oxide, which the added thickness mostly repeats.", "note": "This is one small glass. Its step scatters from glass to glass by 0.6 to 1.2 V, depending on the layer, so only the mean of many is a prediction. A state's shares are as the DFT code divides it among the atoms, and another division would give other shares.", "zero_of_the_shifts": "The blank only adds HfO₂ to HfO₂, which should shift nothing, yet its vacuum step lies 0.26 ± 0.05 V from that of the stack with no layer, for an unknown cause. So the zero of these shifts is unsure by about that much, and those from the blank were mostly more negative than the measured ones.", "threshold_shift_of_all_cells_V": {"mean": -1.664, "standard_error": 0.115, "cells": 126, "mean_from_the_stack_with_no_layer": -1.396}, "r2SCAN": {"vacuum_step_hafnia_less_silica_eV": 0.476, "slab_gap_eV": 3.296, "highest_filled_state_shares": {"Si": 0.0, "O": 0.94, "Hf": 0.05, "Nb": 0.0, "Rb": 0.01}, "lowest_empty_state_shares": {"Si": 0.12, "O": 0.47, "Hf": 0.01, "Nb": 0.37, "Rb": 0.02}, "threshold_shift_V": -2.389, "largest_force_left_eV_per_angstrom": 0.558, "dopants": {"Nb": {"effective_coordination_number": 4.26, "oxygen_bond_angstrom": 1.916, "share_of_its_oxygens_on_Si": 0.6, "share_of_its_oxygens_on_Hf": 0.3}, "Rb": {"effective_coordination_number": 6.84, "oxygen_bond_angstrom": 2.975, "share_of_its_oxygens_on_Si": 0.64, "share_of_its_oxygens_on_Hf": 0.36}}, "Si_O_Si_bridges": 44, "oxygens_on_one_Si": 9, "O_O_bonds": 0}, "structure_from_the_learned_potentials": {"cell_angstrom": [10.5, 10.5, 30.0], "elements": "Si Si O O O O Si Si O Si Si Si O O Si O O O O O Si Si Si O Si Si O O Si Si O Si O O O O O Si Si O O O O O O O O O O O Si O Si O O O Si O O O Si O O O O O O O O Si Si O O O O O O O O Hf Hf O Hf Hf O O Hf O O Hf Hf O O O Hf O O O O O O O Hf O O Hf Hf Hf Hf O O Hf Hf O O O Hf Hf O O O O O O Hf O O Hf Hf O O O O Hf O O Hf O O O Hf O Hf O O O O O Nb Rb O Rb O Rb Rb O O Rb Nb Rb", "tags": "0101000101110111110101010110000011101111000110111011010110100001100110101222221122222221122112121212111111122221122122211121221212122111112211111111111111111111", "positions_angstrom": [[0.085, 1.847, 6.541], [0.954, 7.968, 9.47], [5.733, 1.923, 9.203], [8.662, 4.624, 12.309], [9.48, 2.924, 5.91], [9.494, 8.159, 6.481], [8.336, 3.964, 6.536], [1.556, 7.814, 12.392], [6.788, 7.422, 6.251], [4.081, 3.545, 11.684], [7.008, 1.919, 10.197], [5.276, 0.771, 12.328], [6.843, 3.628, 5.962], [1.335, 6.265, 12.808], [4.48, 8.465, 11.616], [9.234, 2.025, 12.431], [5.811, 7.965, 12.375], [0.35, 8.623, 13.137], [8.656, 5.58, 6.432], [8.386, 7.599, 13.224], [0.212, 9.227, 6.832], [9.686, 3.468, 11.879], [4.4, 2.756, 8.808], [7.344, 3.36, 10.789], [8.275, 7.118, 6.913], [8.731, 7.386, 10.03], [1.35, 8.532, 10.926], [4.267, 8.167, 5.469], [3.259, 9.254, 6.22], [3.869, 7.798, 8.588], [1.657, 8.867, 6.108], [5.261, 3.991, 6.223], [5.394, 4.411, 11.614], [7.6, 6.64, 10.917], [3.184, 8.002, 12.535], [4.216, 2.88, 5.598], [4.368, 10.079, 11.708], [1.882, 7.469, 17.466], [7.106, 6.971, 12.462], [3.565, 3.252, 10.126], [1.594, 2.156, 5.992], [10.28, 0.24, 6.345], [2.362, 7.375, 9.016], [4.565, 8.008, 10.052], [6.886, 3.039, 13.389], [8.092, 7.309, 8.533], [8.378, 1.465, 9.457], [4.268, 2.038, 12.286], [3.062, 4.314, 12.669], [3.715, 9.208, 7.79], [6.97, 4.215, 12.246], [9.075, 8.72, 10.971], [5.203, 6.975, 6.148], [1.586, 4.587, 14.955], [8.313, 3.641, 8.117], [8.736, 10.142, 13.282], [9.288, 8.811, 12.632], [0.012, 2.103, 8.142], [10.271, 6.871, 9.688], [4.516, 6.73, 7.588], [3.172, 1.799, 6.269], [5.078, 5.465, 5.523], [3.427, 1.845, 7.88], [0.59, 3.749, 12.636], [10.064, 3.409, 10.277], [3.462, 0.288, 5.712], [4.916, 3.97, 7.835], [5.935, 0.539, 13.771], [6.624, 0.89, 11.397], [9.313, 2.744, 9.01], [1.644, 4.733, 13.346], [0.502, 9.185, 8.45], [8.065, 7.846, 18.871], [4.325, 4.292, 22.718], [1.849, 2.537, 24.475], [4.658, 6.042, 24.529], [9.908, 2.534, 24.53], [1.849, 6.039, 24.476], [8.277, 2.583, 20.847], [9.333, 6.144, 18.947], [3.215, 9.538, 23.002], [7.098, 9.54, 24.474], [5.803, 7.788, 24.104], [0.551, 4.284, 24.105], [4.325, 0.79, 22.719], [1.797, 7.789, 22.517], [0.55, 7.785, 24.104], [5.737, 2.421, 20.691], [8.128, 9.58, 20.929], [0.554, 0.785, 24.105], [8.466, 9.538, 23.002], [8.546, 6.207, 17.059], [2.881, 7.931, 18.787], [9.578, 0.786, 22.717], [4.214, 2.392, 19.347], [7.048, 7.785, 22.517], [0.347, 2.721, 17.132], [1.849, 9.537, 24.475], [2.882, 0.705, 18.959], [7.099, 6.04, 24.477], [6.503, 8.512, 15.887], [2.966, 9.474, 20.915], [6.799, 4.257, 20.403], [0.486, 7.436, 18.359], [2.914, 5.985, 20.701], [1.451, 7.842, 20.381], [1.494, 4.451, 20.395], [3.214, 6.041, 23.003], [5.8, 0.788, 24.105], [4.657, 9.538, 24.529], [7.095, 2.537, 24.474], [4.285, 9.598, 19.351], [6.83, 7.29, 17.232], [9.908, 6.036, 24.527], [1.798, 4.288, 22.519], [5.417, 0.742, 18.762], [8.464, 2.535, 23.003], [8.465, 6.036, 23.002], [4.655, 2.541, 24.531], [0.493, 9.583, 20.211], [5.312, 4.049, 18.891], [0.27, 4.603, 18.695], [9.575, 4.284, 22.719], [2.96, 2.526, 20.923], [3.215, 2.54, 23.002], [7.047, 0.787, 22.518], [0.477, 2.425, 20.196], [5.8, 4.289, 24.106], [9.463, 2.735, 18.909], [7.045, 4.289, 22.519], [5.684, 6.048, 20.357], [1.798, 0.79, 22.518], [9.576, 7.787, 22.715], [6.86, 7.899, 20.45], [8.174, 6.043, 20.806], [8.156, 4.28, 18.863], [7.08, 0.779, 20.313], [3.189, 2.858, 16.669], [4.326, 7.79, 22.716], [9.908, 9.535, 24.529], [1.553, 0.708, 20.467], [0.333, 6.176, 20.639], [4.299, 5.862, 18.855], [5.661, 9.615, 20.743], [8.306, 1.631, 15.312], [5.328, 5.956, 17.142], [2.061, 8.432, 16.251], [2.802, 4.049, 18.852], [1.791, 3.915, 16.975], [9.159, 4.651, 15.058], [2.436, 5.926, 17.251], [6.118, 3.34, 16.301], [8.34, 1.136, 18.711], [4.208, 10.254, 15.849], [1.459, 1.026, 10.67], [5.444, 8.003, 18.76], [6.675, 5.628, 13.208], [4.145, 6.615, 14.828], [7.837, 1.316, 13.663], [9.575, 9.774, 16.841]]}, "structure_after_r2SCAN": {"cell_angstrom": [10.5, 10.5, 30.0], "elements": "Si Si O O O O Si Si O Si Si Si O O Si O O O O O Si Si Si O Si Si O O Si Si O Si O O O O O Si Si O O O O O O O O O O O Si O Si O O O Si O O O Si O O O O O O O O Si Si O O O O O O O O Hf Hf O Hf Hf O O Hf O O Hf Hf O O O Hf O O O O O O O Hf O O Hf Hf Hf Hf O O Hf Hf O O O Hf Hf O O O O O O Hf O O Hf Hf O O O O Hf O O Hf O O O Hf O Hf O O O O O Nb Rb O Rb O Rb Rb O O Rb Nb Rb", "tags": "0101000101110111110101010110000011101111000110111011010110100001100110101222221122222221122112121212111111122221122122211121221212122111112211111111111111111111", "positions_angstrom": [[0.085, 1.847, 6.541], [0.957, 7.98, 9.459], [5.733, 1.923, 9.203], [8.7, 4.558, 12.323], [9.48, 2.924, 5.91], [9.494, 8.159, 6.481], [8.336, 3.964, 6.536], [1.571, 7.805, 12.267], [6.788, 7.422, 6.251], [4.136, 3.51, 11.643], [7.03, 1.868, 10.177], [5.344, 0.738, 12.324], [6.843, 3.628, 5.962], [1.311, 6.216, 12.323], [4.515, 8.436, 11.59], [9.254, 1.965, 12.424], [5.83, 7.863, 12.328], [0.372, 8.495, 13.117], [8.656, 5.58, 6.432], [8.364, 7.569, 13.217], [0.212, 9.227, 6.832], [9.723, 3.399, 11.908], [4.4, 2.756, 8.808], [7.401, 3.302, 10.764], [8.275, 7.118, 6.913], [8.755, 7.339, 10.021], [1.343, 8.646, 10.871], [4.267, 8.167, 5.469], [3.259, 9.254, 6.22], [3.869, 7.798, 8.588], [1.657, 8.867, 6.108], [5.261, 3.991, 6.223], [5.463, 4.35, 11.573], [7.651, 6.539, 10.893], [3.192, 7.945, 12.431], [4.216, 2.88, 5.598], [4.423, 10.04, 11.722], [2.48, 8.001, 17.052], [7.138, 6.886, 12.421], [3.565, 3.257, 10.105], [1.594, 2.156, 5.992], [10.28, 0.24, 6.345], [2.362, 7.375, 9.016], [4.605, 8.009, 10.019], [6.9, 2.916, 13.329], [8.092, 7.309, 8.533], [8.383, 1.437, 9.392], [4.309, 1.997, 12.232], [3.106, 4.313, 12.57], [3.715, 9.208, 7.79], [7.026, 4.12, 12.235], [9.071, 8.653, 10.972], [5.203, 6.975, 6.148], [1.715, 5.09, 14.728], [8.313, 3.641, 8.117], [8.882, 10.149, 13.196], [9.312, 8.755, 12.635], [0.012, 2.103, 8.142], [10.298, 6.856, 9.653], [4.516, 6.73, 7.588], [3.172, 1.799, 6.269], [5.078, 5.465, 5.523], [3.427, 1.845, 7.88], [0.633, 3.707, 12.666], [10.081, 3.364, 10.292], [3.462, 0.288, 5.712], [4.916, 3.97, 7.835], [5.964, 0.501, 13.775], [6.655, 0.82, 11.348], [9.313, 2.744, 9.01], [1.688, 4.842, 13.14], [0.502, 9.185, 8.45], [8.742, 8.527, 18.479], [4.997, 4.978, 22.319], [2.521, 3.223, 24.076], [5.33, 6.728, 24.13], [10.58, 3.221, 24.131], [2.521, 6.726, 24.077], [8.91, 3.294, 20.467], [9.953, 6.797, 18.561], [3.887, 10.225, 22.603], [7.77, 10.227, 24.075], [6.475, 8.474, 23.705], [1.223, 4.97, 23.706], [4.997, 1.476, 22.32], [2.469, 8.476, 22.118], [1.222, 8.472, 23.705], [6.391, 3.171, 20.292], [8.794, 10.286, 20.524], [1.226, 1.471, 23.706], [9.138, 10.224, 22.603], [9.252, 6.905, 16.657], [3.551, 8.624, 18.257], [10.25, 1.472, 22.318], [4.838, 3.099, 18.985], [7.72, 8.472, 22.118], [0.846, 3.178, 16.857], [2.521, 10.223, 24.076], [3.504, 1.381, 18.528], [7.771, 6.727, 24.078], [7.741, 9.597, 15.68], [3.641, 10.13, 20.482], [7.389, 4.997, 20.01], [1.144, 8.044, 18.009], [3.567, 6.621, 20.126], [2.122, 8.499, 19.962], [2.116, 5.101, 20.002], [3.886, 6.727, 22.604], [6.472, 1.474, 23.706], [5.329, 10.224, 24.13], [7.767, 3.223, 24.075], [4.951, 10.318, 18.917], [7.61, 8.094, 16.762], [10.58, 6.722, 24.128], [2.47, 4.974, 22.12], [6.043, 1.482, 18.389], [9.136, 3.221, 22.604], [9.137, 6.722, 22.603], [5.327, 3.228, 24.132], [1.171, 10.241, 19.781], [5.764, 4.862, 18.538], [0.806, 5.209, 18.336], [10.247, 4.97, 22.32], [3.614, 3.17, 20.557], [3.887, 3.227, 22.603], [7.719, 1.474, 22.119], [1.089, 3.066, 19.887], [6.472, 4.976, 23.707], [10.024, 3.391, 18.638], [7.717, 4.976, 22.12], [6.357, 6.829, 19.971], [2.47, 1.477, 22.118], [10.248, 8.473, 22.316], [7.554, 8.628, 20.058], [8.837, 6.713, 20.408], [8.691, 4.938, 18.44], [7.695, 1.474, 19.94], [3.634, 3.511, 16.023], [4.998, 8.476, 22.317], [10.58, 10.222, 24.13], [2.202, 1.381, 20.076], [0.999, 6.84, 20.266], [5.044, 6.831, 18.4], [6.318, 10.318, 20.315], [8.539, 1.881, 15.248], [6.01, 6.806, 16.631], [2.508, 8.826, 15.732], [3.177, 4.322, 18.418], [2.252, 4.418, 16.683], [9.442, 4.818, 15.064], [3.06, 6.453, 16.988], [6.472, 3.891, 15.996], [8.931, 1.797, 18.362], [3.631, 11.303, 15.554], [1.448, 1.031, 10.751], [6.132, 8.722, 18.336], [6.72, 5.548, 13.188], [4.341, 6.561, 14.549], [7.91, 1.228, 13.764], [10.227, 10.425, 16.705]]}, "run_times": ["melt and quench of 2 cells with the learned potential PET-MAD, 64 runs (160 atoms): 2,134 to 6,205 s each on 4 vCPUs (AMD EPYC, Intel Xeon).", "r²SCAN relaxation, 126 runs (160 atoms): 122 to 906 s each on 16 vCPUs (AMD EPYC, Intel Xeon).", "HSE06 single point, 4 runs (160 atoms): 405 to 897 s each on 16 vCPUs (AMD EPYC, Intel Xeon)."]}